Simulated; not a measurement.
{"formula": "MoS2", "space_group": "R3m", "property": "point defect", "of": {"defect": "Cl on S's site", "site": ["S", "3a", 0, 0, 0.417]}, "method": {"name": "r²SCAN+rVV10 supercell at one k-point, searched from several starting structures in PBEsol, corrected for its size, and set against HSE06's band edges, with the energies of the states that are stable or nearly so from a larger supercell of 96 atoms", "program": "VASP 6.6.1, with our DFT code for the band edges and the permittivity, and pydefect 0.10.1 for the correction", "known_error": "Twenty donors' levels were 0.15 eV from measured ones on average, but the seven deeper than 0.1 eV were 0.4 off and the worst 1.4; formation energies were 0.5 eV off for Schottky and Frenkel pairs, nearly all in halides, and a like calculation of neutral oxygen vacancies was 0.8 eV off; those tests had no larger supercell."}, "notes": ["Cl₂ is taken as no richer than at 1000 K and 1 bar, and all else is at 0 K.", "Only the nearest neighbours are listed, so longer bonds may be left out. An element's sites are numbered in the order in which the structure lists them."], "caution": "The crystal's structure or ground state is in some doubt; see the notes after the results.", "values": {"host_band_gap_eV": 1.42, "stable_charges": [1, 0], "transition_levels": [{"charges": "+1/0", "above_valence_band_eV": 0.96, "below_conduction_band_eV": 0.46}], "formation_energy_with_fermi_level_at_valence_band_top_eV": {"+1": 0.56, "0": 1.52, "-1": 3.02}, "formation_energy_with_fermi_level_in_mid_gap_eV": 1.27, "growth_for_these_energies": {"favours_the_defect": "most", "chemical_potentials_from_elements_at_0_K_eV": {"Cl": -1.92, "S": -1.49}, "in_equilibrium_with": ["solid MoSCl from the Materials Project"]}, "unpaired_electrons": {"+1": 0, "0": 1}, "capture_of_a_carrier": {"charge_before": 0, "captures": "hole", "zero_phonon_line_eV": 0.97, "relaxation_energy_eV": 0.1, "mean_phonon_energy_meV": 31, "huang_rhys_factor": 3.2, "classical_barrier_to_nonradiative_capture_eV": 1.85, "emission_peak_if_radiative_eV": 0.86, "emission_width_at_300_K_eV": 0.18}}, "structure": {"cell": {"a": 3.175, "c": 18.582}, "sites": [["Mo", "3a", 0, 0, 0], ["S", "3a", 0, 0, 0.2497], ["S", "3a", 0, 0, 0.417]], "relaxed_in": "r²SCAN+rVV10", "starting_structure": "a measured one from the Crystallography Open Database"}, "ground_state": {"method": "r²SCAN+rVV10", "program": "our DFT code", "energy_above_hull_meV_per_atom": 0, "magnetic_order": "none"}, "notes_on_the_results": {"notes": ["Charges from +1 to −1 were calculated, in a supercell of 48 atoms whose images lie 9.6 Å apart. There, at one mean-value k-point, away from Γ, VASP relaxed 18 defect structures with PBEsol, and then, with r²SCAN+rVV10, the best at each charge that the defect held. A relaxation stops, often at its first step in the second functional, once it is predicted to gain under 4 meV more in the first or 8 meV in the second, and that gain is counted. One that runs out of steps may have up to 50 meV left. The size correction (after Kumagai and Oba) uses a static permittivity of 5.9 to 15.0 by axis. Each of two sites of S had its own search through the charges. The numbers here are for the site S2, on which the defect costs least in r²SCAN+rVV10, to within 0.05 eV, at a charge of 0.", "Aligned by the mean electrostatic potential, HSE06's valence-band top lies 0.28 eV below r²SCAN+rVV10's, and its conduction-band bottom 0.10 eV above r²SCAN+rVV10's, whose gap is 1.04 eV with the supercell's settings. Unless it is said below, a deep level stays put while those edges move, so its depth changes by that edge's shift.", "With r²SCAN+rVV10, VASP also relaxed the states that are stable or nearly so in a larger supercell, of 96 atoms whose images lie 12.7 Å apart, and corrected them likewise. That changed their energies by +0.06 eV at +1, +0.06 eV at 0 and +0.13 eV at −1. The results include those changes, while the structures, the relaxation that follows a capture and any other state's energy are the first cell's. Counting from the valence-band top, the first cell alone gave (+1/0) at 0.97 eV.", "No negative state was found to be stable in the gap (though the crossing (0/−1) lies only 0.08 eV inside the conduction band).", "At a charge of +1, it has 3 Mo at 2.45 Å, where S had 3 Mo at 2.40 Å. At a charge of 0, with one unpaired electron and 43% of the atoms' spin on one Mo, it has 3 Mo at 2.47 to 2.63 Å, where S had 3 Mo at 2.40 Å.", "At a charge of 0 the defect can capture a hole from the valence-band top, which frees 0.97 eV. The atoms then move, by 1.1 amu^½ Å in mass-weighted distance, and give 0.10 eV to phonons, so the emission peaks at 0.86 eV. By the forces that set off that motion, the phonons' mean energy is 31 meV, and so the Huang–Rhys factor is 3.2. That makes the band 0.13 eV wide at half its height in the cold, and 0.18 eV at 300 K. The two states' parabolas cross 1.9 eV up, which is the classical barrier to capture without light. Any error in HSE06's gap passes into these energies. Stiff modes rule the phonons' mean energy, so the Huang–Rhys factor is a lower bound. In our tests in GaN, this method's emission peaks were 0.15 to 0.9 eV too low.", "The levels on the other site are only for information, and are from r²SCAN+rVV10's energies in the first supercell, counted from HSE06's valence-band top. On S1 it costs as much in mid-gap, and has (+1/0) at 0.99 eV; (0/−1) at 1.41 eV.", "The remaining notes are on the crystal's structure and ground state.", "At its size, the gap in r²SCAN+rVV10 is typically 20 to 40% too narrow, by our tests, and can be under half the real one."]}, "run_times": {"this_property": ["Our DFT code, r²SCAN single point, 2 runs (3 atoms): 2 s (196 k-points) and 3 s (722 k-points) on 4 vCPUs (AMD EPYC).", "Our DFT code, r²SCAN single point with band energies, 3 runs (3 atoms): from 6 s (196 k-points, bands at 38 k-points) to 9 s (196 k-points, bands at 151 k-points) on 4 vCPUs (AMD EPYC), summing to 23 s.", "Our DFT code, HSE06 single point with band energies (3 atoms, 432 k-points, bands at 2 k-points): 18 s on 16 vCPUs (AMD EPYC).", "Our DFT code, r²SCAN DFPT Γ-point phonons, permittivity and Born charges with their ground state (3 atoms, 338 k-points, further k-points of its own for the field's response): 28 s on 4 vCPUs (AMD EPYC).", "pydefect, finite-size charge corrections, 20 runs: 2 to 3 s each on 4 vCPUs, summing to 41 s.", "Its runs, timed or not, include those on the perfect crystal, and any on an element, but not those behind its hull of competing phases."]}}